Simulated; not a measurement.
{"formula": "Al2O3", "space_group": "Pnnm", "property": "effective masses", "method": {"name": "r²SCAN without spin–orbit coupling or phonons, as the bare bands' conductivity masses, averaged over each edge's carriers at 300 K", "program": "The DFT code and BoltzTraP2 26.3.1", "known_error": "In our tests against HSE06 with spin–orbit coupling, r²SCAN's mean masses were 8% off for the electrons of 12 semiconductors and 13% off for the holes of nine, which were mostly too light."}, "notes": ["A carrier's mass is the harmonic mean over directions.", "The distance to the next band is the least at one k-point, among the states within 0.1 eV of the edge.", "Values are capped at 50 mₑ. A heavier mass is only rough, and the interpolation's noise can make it far too light.", "The remaining notes are on the crystal's structure and ground state.", "The gap in r²SCAN is typically 20 to 30% too narrow, by our tests."], "values": {"electron_mass_mₑ": 0.46, "electron_masses_by_direction_mₑ": {"along c": 0.43, "along a": 0.46, "along b": 0.52}, "electron_density_of_states_mass_mₑ": 0.46, "effective_density_of_conduction_states_at_300_K_per_cm3": 7.8e+18, "conduction_bottom_at": "Γ", "distance_to_the_next_conduction_band_eV": 1.49, "hole_mass_mₑ": 2.4, "hole_masses_by_direction_mₑ": {"along c": 0.81, "along b": 39, "along a": "over 50"}, "hole_density_of_states_mass_mₑ": 9.9, "effective_density_of_valence_states_at_300_K_per_cm3": 7.8e+20, "valence_top_at": "Γ", "distance_to_the_next_valence_band_eV": 0.0}, "structure": {"cell": {"a": 4.629, "b": 9.611, "c": 2.996}, "sites": [["Al", "4g", 0.0849, 0.1692, 0], ["O", "2a", 0, 0, 0], ["O", "4g", 0.2328, 0.7226, 0]], "relaxed_in": "r²SCAN", "starting_structure": "a calculated one from the Alexandria database"}, "ground_state": {"method": "r²SCAN", "program": "dft", "energy_above_hull_meV_per_atom": 134, "magnetic_order": "none"}, "notes_on_the_results": {"notes": ["Holes, whose edge lies at Γ: 0.81 mₑ along c, 38.8 along b and 170 along a, with a harmonic mean of 2.36. Their density-of-states mass, with all bands and valleys, is 9.88 mₑ. At the edge's own wavevector, the next band lies 0.06 eV lower. Among the states within 0.1 eV of the edge, that vertical distance falls to zero.", "The remaining notes are on the crystal's structure and ground state.", "The crystal lies 134 meV per atom above another structure of this formula, a measured one (COD 2300448) in space group R-3c."]}, "run_times": {"this_property": ["r²SCAN single point with band energies, 3 runs (10 atoms, 64 k-points): from 9 s (bands at 29 k-points) to 15 s (bands at 152 k-points) on 4 vCPUs (Intel Xeon), summing to 35 s.", "r²SCAN single point with band energies, 3 runs (10 atoms, 64 k-points): from 5 s (bands at 246 k-points) to 8 s (bands at 320 k-points) on 16 vCPUs (Intel Xeon), summing to 19 s.", "BoltzTraP2, band interpolation and Boltzmann transport (10 atoms, 3 bands, 477 irreducible k-points): 18 s on 4 vCPUs (AMD EPYC).", "Together these used 8.6 vCPU-minutes."]}}